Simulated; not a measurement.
{"formula": "Mg4Co2In5", "space_group": "P2/m", "property": "plasma frequency and Fermi velocity", "method": {"name": "r²SCAN", "program": "The DFT code and BoltzTraP2 26.3.1", "known_error": "In our tests on 28 metals, its plasma frequencies missed the measured ones by 13% in the median and were mostly too high, most of all in the magnets Fe and FeSn, at 1.7 and 2.6 times the measured."}, "notes": ["BoltzTraP2 interpolated the bands from 15124 irreducible k-points. The sums over the Fermi surface are at 300 K, without spin–orbit coupling. The plasma frequency is Drude's, unscreened. All electrons are taken to have one mean free path λ, which isn't calculated. Correlations that make electrons heavier are left out.", "These are the figures of the magnetic order that is given, and can change much with that order.", "The remaining notes are on the crystal's structure and ground state.", "r²SCAN puts the magnetic metals Cr, Fe and Co too low in energy beside many of their compounds, so one that has been made can seem unstable, most of all where that element is among its competing phases.", "r²SCAN can give a metal moments that are too large, or that the real one lacks, and can choose the wrong order."], "structure": {"cell": {"a": 7.547, "b": 3.205, "c": 9.232, "beta": 94.18}, "sites": [["Mg", "2m", 0.2816, 0, 0.5658], ["Mg", "2m", 0.3126, 0, 0.1542], ["Co", "2n", 0.4376, 0.5, 0.3833], ["In", "1b", 0, 0.5, 0], ["In", "2n", 0.0567, 0.5, 0.333], ["In", "2n", 0.3498, 0.5, 0.8513]], "relaxed_in": "r²SCAN", "starting_structure": "a calculated one from the Alexandria database"}, "values": {"plasma_frequency_eV": 3.75, "rms_fermi_velocity_1e5_m_per_s": 5.02, "resistivity_times_mean_free_path_1e-16_ohm_m2": 19.4, "lowest_plasma_frequency_eV": 2.82, "highest_plasma_frequency_eV": 4.45, "resistivity_times_mean_free_path_along_best_axis_1e-16_ohm_m2": 14.4, "resistivity_times_mean_free_path_along_worst_axis_1e-16_ohm_m2": 30.1}, "ground_state": {"method": "r²SCAN", "program": "dft", "energy_above_hull_meV_per_atom": 98, "magnetic_order": "antiferromagnetic"}, "notes_on_the_results": {"notes": ["The plasma frequency is 4.45 eV along b, 3.80 at 2° from the normal to the bc plane and 2.82 at 2° from c, with a root mean square of 3.75. On their own k-mesh, these sums have 0.43 states per eV and atom at the Fermi level.", "The resistivity times λ is 14.4 × 10⁻¹⁶ Ω m² along b, 19.3 at 5° from the normal to the bc plane and 30.1 at 5° from c, with a harmonic mean of 19.4."]}, "run_times": {"this_property": ["r²SCAN single point with band energies, 61 runs (22 atoms, 200 k-points, spin-polarised): from 93 s (bands at 55 k-points) to 6.6 min (bands at 504 k-points) on 16 vCPUs, summing to 4.8 h.", "BoltzTraP2, band interpolation and Boltzmann transport, 5 runs (22 atoms): from 3 s (24 bands, 55 irreducible k-points) to 43 s (26 bands, 2,562 irreducible k-points) on 4 vCPUs, summing to 67 s.", "BoltzTraP2, band interpolation and Boltzmann transport, 2 runs (22 atoms, 26 bands): 2.4 min (7,200 irreducible k-points) and 14 min (15,124 irreducible k-points) on 32 vCPUs.", "Together these used 85 vCPU-hours."]}}